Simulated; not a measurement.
{"material": "amorphous La₉₅Sc₅ oxynitride with 19% N", "family": "amorphous high-κ oxides", "design": {"base": "La", "second": "Sc", "second_percent": 5, "third": null, "third_percent": 0, "fourth": null, "fourth_percent": 0, "nitrogen": 19}, "nominal_atomic_percent": {"La": 40.09, "N": 10.98, "O": 46.82, "Sc": 2.11}, "method": "The learned potential PET-MAD-S 1.6 cooled 6 melts of about 100 atoms (starting temperature 3800 to 3900 K) at 83 to 750 K/ps, with its pressure corrected to DFT's, to 45% of their starting temperature, and then to 300 K in a few ps. r²SCAN+rVV10 then relaxed each glass's atoms and volume at 0 K. Springs kept the hot anions from pairing. So fast a quench leaves more disorder than a real glass has, and the composition may really crystallise or unmix. VASP then calculated the cells in r²SCAN+rVV10 at one k-point, without spin. A cell counts as relaxed if no force is over 0.15 eV/Å. A learned potential proposes how the ions follow a strain or a field, and directions in which it slides are pinned. That can leave one cell's modulus a fifth too high. The moduli are Voigt's averages, an upper bound. Neighbours are counted within 1.32 times the cation's usual distance to its three nearest anions, and their means are over the cations. The mean bond length averages each kind of bond's median. The formation energy is from the elements' crystals and molecules, whose runs had their own cutoff and k-meshes, with no correction. The electrons' responses are plain r²SCAN's. The spectrum is of independent electrons on a finer mesh, with the empty bands raised by HSE06's shift. Tauc's line is fitted where α is 30,000 to 200,000 per cm, and no gap is given where it ends well below the cells' lowest transitions. The index is at 633 nm, from ε∞ in a finite field, with that spectrum's dispersion.", "check_against_measurements": {"summary": "Against measurements on dense films and bulk glasses of oxides and oxynitrides, this method's mean error, and its root-mean-square error in a change, were: density 1% low and 5% (45 cases); Young's modulus 18% low and 21% (29 cases); index 1% high and 3% (34 cases); dielectric constant κ 3% low and 37% (76 cases); Tauc gap 13% low and 23% (31 cases, and 1 with no value). Over amorphous materials of all sorts, they were 1% high and 2% for 50 bond lengths, and 1% high and 13% for 53 coordination numbers. No formation energy or thermal conductivity was compared.", "properties": {"density": {"bar": "met", "least_change_taken_as_resolved": "12%"}, "Young's modulus": {"bar": "missed, with an error in a change of 21% (23% among films), against a bar of 11% and 64% for predicting no change", "least_change_taken_as_resolved": "26%"}, "refractive index": {"bar": "missed, with an error in a change of 4.1% among films, against a bar of 3.5% and 19% for predicting no change", "least_change_taken_as_resolved": "7%"}, "dielectric constant κ": {"bar": "missed, with an error in a change of 37% (45% among films), against a bar of 15% and 90% for predicting no change", "least_change_taken_as_resolved": "57%"}, "Tauc gap": {"bar": "missed, with an error in a change of 23%, against a bar of 9% and 39% for predicting no change", "least_change_taken_as_resolved": "26%"}, "mean bond length": {"bar": "missed, with an error in a change of 2.7% among films, against a bar of 2% and 22% for predicting no change", "least_change_taken_as_resolved": "4%"}, "mean coordination number": {"bar": "missed, with an error in a change of 13% (15% among films), against a bar of 10% and 69% for predicting no change", "least_change_taken_as_resolved": "17%"}}}, "known_limit": "In the comparison with measurements, five of nine films with much La or Zr had a calculated κ of 1.6 to 1.8 times the measured one, though two of LaLuO₃ had a third too little. So a rise in κ that comes from adding either may not be real.", "density_g_per_cm3": {"mean": 5.974, "standard_error": 0.047, "cells": 6}, "youngs_modulus_gpa": {"mean": 73.025, "standard_error": 2.905, "cells": 6}, "refractive_index": {"mean": 2.242, "standard_error": 0.006, "cells": 4}, "static_dielectric_constant": {"mean": 26.165, "standard_error": 1.084, "cells": 4}, "tauc_gap_ev": {"mean": 2.972, "standard_error": 0.048, "cells": 4}, "mean_coordination": {"mean": 5.756, "standard_error": 0.052, "cells": 6}, "mean_bond_length_angstrom": {"mean": 2.442, "standard_error": 0.005, "cells": 6}, "formation_energy_ev_per_atom": {"mean": -3.153, "standard_error": 0.005, "cells": 6}, "reuss_lower_bound_on_youngs_modulus_gpa": 63.182, "neighbours": {"La": {"N": {"number": 1.162, "median_distance_angstrom": 2.477}, "O": {"number": 4.656, "median_distance_angstrom": 2.453}}, "N": {"La": {"number": 4.242, "median_distance_angstrom": 2.477}, "Sc": {"number": 0.258, "median_distance_angstrom": 2.056}}, "O": {"La": {"number": 3.979, "median_distance_angstrom": 2.453}, "Sc": {"number": 0.152, "median_distance_angstrom": 2.083}}, "Sc": {"N": {"number": 1.308, "median_distance_angstrom": 2.056}, "O": {"number": 3.308, "median_distance_angstrom": 2.083}}}, "spectrum": {"note": "Near and below the gap it includes the defect states that so fast a quench leaves.", "photon_energy_ev": [2.0, 2.5, 3.0, 3.5, 4.0, 4.5, 5.0, 5.5, 6.0], "epsilon_2": [0.0, 0.031, 0.062, 0.37, 1.404, 2.062, 2.576, 3.195, 3.773]}, "notes_on_the_results": {"remarks": ["2 of the 6 melts showed Bragg peaks at first, and ended amorphous only when cooled again, faster.", "HSE06's highest filled and lowest empty levels at Γ, which may be a defect's, lie 2.79, 2.32, 2.82, 2.66 eV apart in the cells. It puts the six levels on each side of the gap 0.79 eV further apart, on average, than r²SCAN does.", "Tauc's line is fitted to the cells' mean r²SCAN spectrum of independent electrons, raised by that much, where α is 30,000 to 200,000 cm⁻¹. α first reaches 10,000 cm⁻¹ at 3.25 eV and 100,000 cm⁻¹ at 3.95 eV.", "The cells' own indices are 2.251, 2.227, 2.237, 2.251, and those cells' mean density is 5.966 g/cm³."]}, "run_times": ["melt and quench on the learned potential PET-MAD-S 1.6 (with VASP's single points, to correct its pressure), 6 runs (97 to 102 atoms): 5,317 to 12,407 s each on 4 vCPUs (AMD EPYC, Intel Xeon).", "r²SCAN+rVV10 relaxation in VASP, 6 runs (97 to 102 atoms): 605 to 7,498 s each on 16 vCPUs (AMD EPYC, Intel Xeon).", "r²SCAN response to a field in VASP, 4 runs (97 to 102 atoms): 3,163 to 8,074 s each on 16 vCPUs (AMD EPYC, Intel Xeon).", "r²SCAN+rVV10 force constants in VASP, 4 runs (97 to 102 atoms): 1,412 to 2,593 s each on 16 vCPUs (AMD EPYC, Intel Xeon).", "r²SCAN+rVV10 elastic constants in VASP, 6 runs (97 to 102 atoms): 2,274 to 4,619 s each on 16 vCPUs (AMD EPYC, Intel Xeon).", "HSE06 levels in VASP, 4 runs (97 to 102 atoms): 450 to 675 s each on 16 vCPUs (AMD EPYC, Intel Xeon).", "r²SCAN optical spectrum in VASP (using only 16 of the vCPUs, for memory), 3 runs (102 atoms): 1,414 to 2,704 s each on 60 vCPUs (AMD EPYC, Intel Xeon).", "r²SCAN optical spectrum in VASP (97 atoms): 2,195 s on 16 vCPUs (AMD EPYC).", "r²SCAN optical spectrum in VASP, with no result as it ran out of memory, 3 runs: 1,262 to 2,539 s each on 16 vCPUs (AMD EPYC, Intel Xeon)."]}